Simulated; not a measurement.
{"formula": "Rb2Ni3F8", "space_group": "C2/m", "property": "magnetic ground state among collinear orders", "method": {"name": "r²SCAN+U (U = 2.4 eV on Ni)", "program": "dft", "known_error": "On oxides and halides with a U in our tests, it told rightly whether a magnet has a net moment or is an antiferromagnet in 158 of 184, missed measured ordered moments by 0.3 μB on average, and gave an order to 10 of 11 that really have none. Its competing phases and elements may have used any of our builds. Put on one zero, their energies agreed within 0.13 meV per atom in nine of ten, but about one magnetic run in fifty ended in another state."}, "notes": ["The moments are spins alone, and a site's is that within a sphere whose radius is about 0.4 of its atom's shortest bond.", "A label such as Ni1 counts that element's sites, in the structure's order.", "In our tests on five chlorides and bromides, the gap in r²SCAN with a U was up to 1.5 eV too narrow. We have tested no fluoride, whose gap may be several eV too narrow."], "caution": "Some of these results are doubtful; see the notes after them.", "structure": {"cell": {"a": 13.051, "b": 6.219, "c": 5.345, "beta": 108.12}, "sites": [["Rb", "4i", 0.2727, 0, 0.8244], ["Ni", "2a", 0, 0, 0], ["Ni", "4h", 0, 0.2557, 0.5], ["F", "4i", 0.0849, 0, 0.398], ["F", "4i", 0.4058, 0, 0.5346], ["F", "8j", 0.085, 0.2199, 0.8785]], "relaxed_in": "r²SCAN+U (U = 2.4 eV on Ni)", "starting_structure": "a calculated one from the Alexandria database"}, "values": {"magnetic_order": "ferromagnetic", "kind_of_order_is_decided_in_this_method": false, "net_moment_μB_per_formula_unit": 6.0, "magnetisation_T": 0.34, "site_moments_μB": {"Ni1": 1.75, "Ni2": 1.75, "F1": 0.08, "F2": 0.07, "F3": 0.06}, "list_of_orders": [{"order": "spins opposed in none of the Ni2–Ni2 pairs at 3.04 Å, half of the Ni1–Ni2 pairs at 3.11 Å, half at 6.42 Å and none of the Ni2–Ni2 pairs at 6.53 Å", "energy_meV_per_magnetic_atom": 0.0}, {"order": "spins opposed in none of the Ni2–Ni2 pairs at 3.04 Å, half of the Ni1–Ni2 pairs at 3.11 Å, half at 6.42 Å and all of the Ni2–Ni2 pairs at 6.53 Å", "energy_meV_per_magnetic_atom": 0.0}, {"order": "spins opposed in none of the Ni2–Ni2 pairs at 3.04 Å, none of the Ni1–Ni2 pairs at 3.11 Å, all at 6.42 Å and all of the Ni2–Ni2 pairs at 6.53 Å", "energy_meV_per_magnetic_atom": 0.0}, {"order": "parallel spins", "energy_meV_per_magnetic_atom": 0}, {"order": "spins opposed in all of the Ni2–Ni2 pairs at 3.04 Å, none of the Ni1–Ni2 pairs at 3.11 Å, half at 6.42 Å and half of the Ni2–Ni2 pairs at 6.53 Å", "energy_meV_per_magnetic_atom": 0.8}]}, "ground_state": {"method": "r²SCAN+U", "program": "dft", "energy_above_hull_meV_per_atom": 57}, "notes_on_the_results": {"notes": ["By their coarse meshes of k-points, the list's energies can be several meV off.", "The lowest orders that were compared lie within 1 meV per magnetic atom of each other, so in this method the crystal would order only below about 10 K, if at all, unless other pairs of spins couple more strongly.", "The magnetic order is undecided, since the lowest states are too close to rank with confidence. One of them has opposed spins and no net moment, and the values are for another.", "This is the lowest state found from 14 collinear starts. The list's distances and energies, per Ni, are from rougher runs with fewer k-points, on the structure relaxed from parallel spins. With the full k-points, and relaxed only where that promised a gain, the best other state lies within 0.1 meV per Ni of it. The gap depends on the order: in r²SCAN+U and on the same k-points, another state, with opposed spins and no net moment, has a gap that is 0.12 eV wider. The list leaves out further states, from +0.1 up."]}}